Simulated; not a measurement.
{"material": "amorphous C₄₁Si₃₀H₂₀N₉ at 2.098 g/cm³", "family": "covalent amorphous films", "design": {"base": "C", "second": "H", "second_percent": 20, "third": "Si", "third_percent": 30, "fourth": "N", "fourth_percent": 9, "packing": 81}, "nominal_atomic_percent": {"C": 41.0, "H": 20.0, "N": 9.0, "Si": 30.0}, "method": "One cell of this glass, which learned potentials quenched from the melt and DFT then relaxed. One cell's values scatter about the glass's. Springs hindered gas molecules from forming while it was hot, and where there is Si they also hinder any O from bonding to C or H. The density is an input. So fast a quench leaves far more dangling bonds than a real film has, and the composition may really crystallise or unmix. VASP then calculated the cells in r²SCAN+rVV10 at one k-point, without spin. A cell counts as relaxed if no force is over 0.15 eV/Å. A learned potential proposes how the ions follow a strain or a field, and directions in which it slides are pinned. That can leave one cell's modulus a fifth too high. The moduli are Voigt's averages, an upper bound. Neighbours are counted within 0.4 Å of the sum of their covalent radii but not across four-membered rings, and their means are over the atoms other than hydrogen. The mean bond length averages each kind of bond's median, and leaves out bonds to hydrogen. The formation energy is from the elements' crystals and molecules, whose runs had their own cutoff and k-meshes, with no correction. The electrons' responses are plain r²SCAN's. The spectrum is of independent electrons on a finer mesh, with the empty bands raised by HSE06's shift. The index is at 633 nm, from ε∞ in a finite field, with that spectrum's dispersion. A defect's absorption can pull a cell's index below √ε∞.", "check_against_measurements": {"summary": "Against measurements on deposited films, at their measured densities, this method's mean error, and its root-mean-square error in a change, were: Young's modulus 15% high and 31% (9 cases, and 4 with no value); index 31% high and 76% (10 cases, and 7 with no value); dielectric constant κ 4% low and 23% (13 cases, and 1 with no value). Over amorphous materials of all sorts, they were 1% high and 2% for 50 bond lengths, and 1% high and 13% for 53 coordination numbers. The index did no better than predicting no change. No formation energy or thermal conductivity was compared.", "properties": {"Young's modulus": {"bar": "missed, with an error in a change of 31%, against a bar of 22% and 143% for predicting no change", "least_change_taken_as_resolved": "37%"}, "dielectric constant κ": {"bar": "missed, with an error in a change of 23%, against a bar of 15% and 40% for predicting no change", "least_change_taken_as_resolved": "27%"}, "mean bond length": {"bar": "missed, with an error in a change of 2.7% among films, against a bar of 2% and 22% for predicting no change", "least_change_taken_as_resolved": "4%"}, "mean coordination number": {"bar": "missed, with an error in a change of 13% (15% among films), against a bar of 10% and 69% for predicting no change", "least_change_taken_as_resolved": "17%"}}, "failed": {"refractive index": "an error in a change of 76%, against a bar of 3.5% and 18% for predicting no change"}}, "atoms_in_the_cell": {"C": 48, "H": 24, "N": 10, "Si": 35}, "density_g_per_cm3": 2.098, "youngs_modulus_gpa": 128.802, "mean_coordination": 3.591, "mean_bond_length_angstrom": 1.812, "formation_energy_ev_per_atom": 0.109, "pressure_gpa": -2.574, "bulk_modulus_gpa": 81.954, "shear_modulus_gpa": 52.018, "hse06_gap_between_levels_at_gamma_ev": 0.213, "failures": ["It gave no response to a field. Its gap in r²SCAN is under 0.25 eV, which is too narrow for a finite field."], "structure_from_the_learned_potential": {"cubic_cell_side_angstrom": 11.091, "positions_angstrom": {"C": [[6.595, 0.892, 0.811], [10.054, 1.475, 5.961], [1.58, 9.826, 5.344], [7.662, 6.349, 8.824], [8.009, 10.114, 4.756], [10.73, 2.553, 8.229], [10.438, 2.645, 5.277], [5.531, 3.15, 3.053], [5.269, 9.389, 2.111], [5.184, 9.285, 3.608], [2.398, 5.53, 4.315], [5.428, 7.603, 8.723], [8.324, 1.37, 3.348], [4.419, 4.554, 10.735], [10.628, 3.261, 2.176], [3.547, 0.451, 6.812], [1.707, 6.674, 5.174], [10.126, 10.802, 3.857], [7.509, 4.471, 1.348], [10.351, 3.362, 0.675], [5.458, 3.488, 10.799], [9.36, 5.967, 10.576], [8.977, 9.916, 8.023], [7.41, 2.076, 5.849], [3.646, 1.222, 1.408], [10.801, 8.003, 10.31], [2.299, 7.128, 8.352], [10.552, 1.651, 9.101], [2.562, 4.099, 4.672], [10.96, 0.45, 6.528], [8.623, 1.013, 5.804], [8.216, 6.853, 10.116], [8.753, 0.246, 4.33], [5.211, 0.652, 3.656], [4.086, 8.475, 6.091], [3.277, 2.714, 7.696], [4.928, 10.106, 9.79], [8.032, 9.81, 9.339], [2.518, 3.044, 3.72], [4.177, 5.497, 6.607], [6.222, 10.513, 7.224], [5.519, 4.667, 3.361], [10.58, 6.536, 10.636], [4.162, 1.59, 7.225], [1.083, 10.168, 8.596], [5.069, 10.446, 4.33], [3.744, 10.347, 9.986], [6.358, 6.481, 8.425]], "H": [[9.94, 10.102, 3.038], [0.081, 3.932, 0.217], [0.737, 6.842, 4.673], [5.071, 5.189, 2.491], [2.848, 8.387, 3.523], [4.471, 8.805, 1.646], [10.812, 0.478, 3.478], [2.459, 6.374, 9.134], [4.707, 5.497, 0.146], [7.392, 6.82, 10.843], [6.208, 8.969, 1.735], [2.154, 5.656, 3.259], [6.845, 5.158, 0.796], [8.707, 8.855, 0.755], [3.998, 1.896, 0.603], [2.312, 2.307, 8.023], [0.353, 5.964, 10.966], [1.876, 10.548, 4.561], [4.178, 4.843, 9.707], [3.48, 4.249, 0.128], [0.228, 8.478, 0.064], [5.032, 7.571, 9.745], [3.724, 3.178, 8.578], [7.858, 9.287, 4.069]], "N": [[9.39, 4.534, 6.815], [1.175, 4.673, 7.051], [8.386, 4.1, 4.042], [6.176, 3.565, 7.971], [7.737, 6.743, 3.488], [7.145, 5.31, 6.126], [11.007, 7.52, 7.474], [9.11, 0.795, 0.218], [7.119, 1.59, 9.048], [8.612, 7.351, 6.283]], "Si": [[8.157, 0.945, 1.614], [4.747, 10.238, 6.172], [3.987, 2.043, 3.117], [2.028, 10.829, 10.106], [10.869, 3.682, 6.769], [10.831, 10.002, 5.362], [8.15, 3.861, 5.715], [10.589, 1.67, 11.009], [0.832, 8.273, 8.774], [6.236, 2.999, 1.255], [9.566, 2.94, 3.619], [3.963, 7.303, 7.504], [5.266, 7.808, 4.765], [6.211, 1.78, 7.457], [7.625, 0.465, 10.228], [4.395, 5.632, 4.634], [1.192, 6.417, 6.978], [9.744, 8.514, 6.795], [10.502, 10.998, 8.205], [8.927, 8.568, 10.403], [7.872, 10.523, 6.51], [1.772, 1.04, 0.843], [2.832, 4.156, 6.569], [5.836, 5.081, 7.294], [8.481, 5.909, 7.223], [8.782, 4.246, 0.005], [6.583, 1.875, 4.065], [5.16, 0.156, 1.754], [7.398, 6.946, 5.092], [1.201, 2.676, 2.503], [6.238, 9.441, 8.71], [1.733, 10.96, 6.834], [6.796, 3.261, 9.569], [7.405, 5.157, 3.08], [2.579, 8.34, 4.976]]}}, "structure_relaxed_by_dft": {"cubic_cell_side_angstrom": 11.091, "positions_angstrom": {"C": [[6.539, 0.871, 0.806], [10.052, 1.437, 5.916], [1.565, 9.837, 5.328], [7.679, 6.36, 8.818], [7.929, 10.118, 4.702], [10.816, 2.498, 8.246], [10.422, 2.634, 5.293], [5.519, 3.137, 3.063], [5.274, 9.36, 2.11], [5.181, 9.268, 3.614], [2.424, 5.558, 4.339], [5.422, 7.588, 8.745], [8.334, 1.387, 3.323], [4.374, 4.498, 10.717], [10.681, 3.304, 2.201], [3.548, 0.447, 6.822], [1.685, 6.674, 5.177], [10.102, 10.768, 3.856], [7.494, 4.441, 1.353], [10.345, 3.398, 0.733], [5.415, 3.411, 10.792], [9.382, 5.962, 10.583], [8.961, 9.919, 8.029], [7.429, 2.066, 5.849], [3.558, 1.179, 1.488], [10.825, 8.031, 10.316], [2.297, 7.14, 8.347], [10.59, 1.629, 9.149], [2.553, 4.113, 4.69], [10.971, 0.489, 6.527], [8.627, 0.99, 5.765], [8.235, 6.848, 10.114], [8.735, 0.239, 4.315], [5.207, 0.635, 3.682], [4.068, 8.46, 6.081], [3.306, 2.711, 7.716], [4.959, 10.117, 9.824], [8.017, 9.795, 9.339], [2.533, 3.083, 3.73], [4.201, 5.5, 6.612], [6.205, 10.503, 7.229], [5.52, 4.658, 3.383], [10.602, 6.55, 10.642], [4.18, 1.578, 7.248], [1.11, 10.207, 8.55], [5.054, 10.42, 4.341], [3.764, 10.386, 9.957], [6.379, 6.488, 8.412]], "H": [[9.904, 10.028, 3.069], [0.058, 3.92, 0.189], [0.704, 6.806, 4.679], [5.038, 5.198, 2.533], [2.843, 8.363, 3.508], [4.485, 8.761, 1.635], [10.79, 0.436, 3.439], [2.45, 6.384, 9.134], [4.61, 5.404, 0.217], [7.404, 6.805, 10.839], [6.227, 8.968, 1.723], [2.211, 5.691, 3.269], [6.807, 5.102, 0.784], [8.723, 8.846, 0.774], [3.909, 1.882, 0.692], [2.336, 2.307, 8.044], [0.385, 5.985, 10.974], [1.859, 10.553, 4.532], [4.212, 4.848, 9.687], [3.394, 4.151, 0.0], [0.239, 8.505, 0.084], [5.001, 7.544, 9.764], [3.746, 3.204, 8.593], [7.809, 9.296, 3.995]], "N": [[9.435, 4.529, 6.83], [1.202, 4.675, 7.076], [8.422, 4.14, 4.032], [6.185, 3.567, 7.967], [7.689, 6.76, 3.469], [7.178, 5.295, 6.109], [11.008, 7.552, 7.471], [9.054, 0.785, 0.209], [7.113, 1.577, 9.043], [8.646, 7.329, 6.252]], "Si": [[8.106, 0.901, 1.615], [4.726, 10.222, 6.182], [3.992, 2.017, 3.178], [2.102, 11.02, 9.934], [10.912, 3.67, 6.772], [10.828, 10.013, 5.376], [8.211, 3.842, 5.71], [10.541, 1.633, 11.056], [0.85, 8.307, 8.774], [6.214, 2.995, 1.269], [9.554, 2.931, 3.621], [3.966, 7.296, 7.501], [5.283, 7.813, 4.78], [6.225, 1.749, 7.453], [7.58, 0.445, 10.225], [4.413, 5.639, 4.661], [1.185, 6.431, 6.984], [9.721, 8.527, 6.804], [10.495, 11.001, 8.202], [8.943, 8.565, 10.414], [7.853, 10.506, 6.484], [1.761, 1.19, 0.719], [2.861, 4.165, 6.602], [5.867, 5.082, 7.283], [8.501, 5.895, 7.224], [8.769, 4.245, 0.008], [6.591, 1.871, 4.064], [5.117, 0.127, 1.769], [7.402, 6.943, 5.088], [1.347, 2.966, 2.327], [6.229, 9.405, 8.718], [1.745, 10.976, 6.818], [6.761, 3.231, 9.562], [7.395, 5.165, 3.077], [2.557, 8.34, 4.969]]}}, "run_times": ["melt and quenches on learned NEPs in LAMMPS, and an anneal on PET-MAD-S 1.6, 6 runs (117 to 118 atoms): 5,732 to 5,913 s each on 4 vCPUs (AMD EPYC).", "r²SCAN+rVV10 relaxation in VASP, 6 runs (117 to 118 atoms): 422 to 1,799 s each on 16 vCPUs (AMD EPYC, Intel Xeon).", "r²SCAN response to a field in VASP, with no result, 2 runs: 79 to 99 s each on 16 vCPUs (AMD EPYC).", "r²SCAN+rVV10 elastic constants in VASP, 6 runs (117 to 118 atoms): 645 to 2,577 s each on 16 vCPUs (AMD EPYC, Intel Xeon).", "HSE06 levels in VASP, 4 runs (117 atoms): 106 to 1,684 s each on 16 vCPUs (AMD EPYC, Intel Xeon).", "r²SCAN optical spectrum in VASP, 4 runs (117 atoms): 308 to 942 s each on 16 vCPUs (AMD EPYC, Intel Xeon).", "r²SCAN response to a field in VASP, 2 runs (117 atoms): 1,243 to 2,154 s each on 16 vCPUs (AMD EPYC).", "r²SCAN response to a field in VASP (again, by damped steps, as the Born charges had missed their sum rule), 2 runs (117 atoms): 5,593 to 5,683 s each on 16 vCPUs (AMD EPYC).", "r²SCAN+rVV10 force constants in VASP, 2 runs (117 atoms): 502 to 1,058 s each on 16 vCPUs (AMD EPYC, Intel Xeon)."]}